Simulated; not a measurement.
{"step": "Ru(EtCp)2* → Ru(EtCp)* + (EtCp)*", "abbreviations": {"EtCp": "ethylcyclopentadienyl, C7H9"}, "face": "RuAl(100)", "about": "Part of a network of reactions for the thermal atomic layer deposition of RuAl on itself. The slab was cut from the crystal at rev-vdW-DF2's lattice (a = 2.993 Å), and is 8.8 Å thick, with its lowest 57% of atoms held and Al outermost. In rev-vdW-DF2 it had the lowest surface energy of 8 endings of 5 low-index faces that aren't polar, each in its smallest cell, at chemical potentials midway between those of the film's equilibria with its two neighbouring solids. In rev-vdW-DF2's tests of this slab with Cl, CO and an adatom, a finer k-mesh than the energies' moved an energy of adsorption by up to 0.02 eV (0.9%), a wider cell (where the site was the same) by 0.02 eV (0.9%), and more held layers by 0.02 eV (1.2%), where the percentages are of those energies' mean size.", "method": "Plane-wave PAW DFT in our DFT code. rev-vdW-DF2 made the structures and vibrations, from starts that learned potentials proposed, and r²SCAN+rVV10, optB88-vdW and RPBE are single points on those structures. optB88-vdW is close kin to rev-vdW-DF2, so their agreement shows little, and RPBE has no dispersion, so it binds large fragments too weakly. A star marks what is adsorbed. Each fragment is alone in its cell on a clean face, where a film that grows is crowded and rough. Energies are electronic, with no zero-point energy unless they say so. The slab is Al72Ru54, with its lowest 72 atoms held, in a cell of 1.61 nm² by 30 Å, with a dipole correction. Its k-mesh is 2×2 shifted for structures and 3×3 for energies, which are extrapolated from a Gaussian smearing of 0.2 eV. Each energy had a search for lower electronic states. rev-vdW-DF2's also tested for a magnet, and the other methods have spin only where it found one. Reactants and products are each at their lowest found, and apart, from runs that aren't among those timed here. For a metal complex that any cycle doses, a whole silane, H2, O2, O3 and N2O, that is only among the forms in which it lands from the gas.", "search": "The learned potential PET-MAD began 64 scans, and refined the lowest. Another learned potential climbed from 32 copies of the lowest tops.", "known_errors": ["Against 9 binding energies of H, O and small molecules on Ru, Rh and Ir, derived from measurements, the mean absolute error was 0.33 eV (29% of the mean size) in rev-vdW-DF2, 0.49 (43%) in r²SCAN+rVV10, 0.33 (29%) in optB88-vdW and 0.29 (25%) in RPBE. In rev-vdW-DF2, all of them were too strong. RPBE's error is mostly that of NH₃ and two alkanes, which it binds too weakly or not at all. In rev-vdW-DF2, 7 differences between them of over 0.2 eV (0.61 on average) were 25% off, and 100% had the right sign. So rev-vdW-DF2 missed our pass mark (0.2 eV and 25%, with differences under 50% off and 85% right in sign). Trends between faces are barely tested. No measured case had a halogen, a precursor or a large ligand, or was on Mo or a compound.", "In all 26 whole reactions that were checked against tabulated enthalpies (of metal halides, carbonyls and RuO₄), all four methods put the way from the gaseous precursor to the film too far uphill, by a mean 1.6 to 1.9 eV a molecule (47% to 57% of the mean size). Their spread doesn't show this error, and how it's shared among the steps is unknown.", "A random 162 steps were searched again on PET-MAD alone, about three times as hard and from another seed. In rev-vdW-DF2 its top was over 0.1 eV lower (about 14% of a typical barrier) in 24, and that much higher in 11. Only 10 of the lower ones were converged saddles that lead to the products, and those were at most 0.5 eV lower.", "As a test of the program alone, VASP made r²SCAN+rVV10 single points on the same structures for 1099 steps of smaller fragments without spin. Its barriers differed from our DFT code's by a mean 0.004 eV (0.6% of their mean size), and by at most 0.03."], "outcome": "Its barrier is unknown, which doesn't show that the step is slow. DFT converged no saddle on the lowest proposed path, and gave no sound estimate of its top.", "reaction_energy_eV": {"rev-vdW-DF2": -1.85, "r²SCAN+rVV10": -1.56, "optB88-vdW": -1.94, "RPBE": -1.42, "range": "0.52 eV, 31% of their mean size (0.38 eV without RPBE)", "signs": "agree"}, "notes": ["Ru(EtCp)2* is taken as it lands from the gas, with no full bond from its Ru to the slab. A form with one may be much lower, and may be the one in which it lands on another face.", "Whatever has over nine atoms other than H is in a wider cell than the rest. Each energy is taken against its own cell's clean slab."], "run_times": ["a search for a fragment's poses with the learned potential PET-MAD (159 atoms): 1,028 s on 16 vCPUs (AMD EPYC).", "a search for a step's saddles with the learned potential PET-MAD (159 atoms): 8,593 s on 16 vCPUs (Intel Xeon).", "rev-vdW-DF2 search for a saddle and its ends in our DFT code, with the learned potential PET-MAD choosing the steps, 2 runs (159 atoms): 1,615 to 5,529 s each on 16 vCPUs (AMD EPYC).", "rev-vdW-DF2 relaxation of a slab in our DFT code (126 atoms): 84 s on 16 vCPUs (AMD EPYC).", "rev-vdW-DF2 single point on a slab in our DFT code, with a search for lower electronic states, 2 runs (126 atoms): 59 to 556 s each on 16 vCPUs (AMD EPYC).", "r²SCAN+rVV10 single point on a slab in our DFT code, with a search for lower electronic states (126 atoms): 273 s on 16 vCPUs (AMD EPYC).", "optB88-vdW single point on a slab in our DFT code, with a search for lower electronic states (126 atoms): 100 s on 16 vCPUs (AMD EPYC).", "RPBE single point on a slab in our DFT code, with a search for lower electronic states (126 atoms): 68 s on 16 vCPUs (AMD EPYC).", "searches for saddles and their ends with a learned potential, and not DFT (159 atoms): 13 s on one shared H100.", "rev-vdW-DF2 relaxation of a held top in our DFT code, with the learned potential PET-MAD choosing the steps (159 atoms): 238 s on 16 vCPUs (AMD EPYC)."]}